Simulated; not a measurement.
{"formula": "CaZnIn2", "space_group": "Cmcm", "property": "orbital make-up of the electronic states", "method": {"name": "r²SCAN, with Löwdin's projections of the states", "program": "our DFT code", "known_error": "In our tests on 61 crystals, our DFT code and VASP agreed within 0.05 eV on a centre and 1 point on a share nine times in ten, but another choice of orbitals often changes a share by 10 to 60% of itself, and typically moves a centre by 0.1 eV, or by 0.3 for an early metal's d and 0.7 for a metal's p."}, "notes": ["Our DFT code projects the states on free atoms' orbitals, made orthogonal by Löwdin's method, and our own script averages over energy, so counts and shares are approximate.", "A shell's centre is the mean energy of the middle 80% of its filled states, over all its element's atoms, and its marks are the means around their 10% and 90% points. Its count includes its share of the bonds, so a formally empty shell has one too.", "In our tests against measurement (in arXiv:1505.05245 and arXiv:2007.11150), r²SCAN put the d states of Zn and Cd 1.6 to 3.2 eV too high.", "Energies are from the Fermi level, and states are counted down to −17 eV. A shell may have gaps between its marks, so its centre is a mean and needn't be a level. Weight in a distant band can pull a mark far out, and the centre too.", "Densities of states are of both spins, and are converged to about 5%, except beside narrow peaks and in dips. Those at the Fermi level are averaged over about 0.1 eV, so beside a steep edge they take in its tail.", "The rest of the states lies in shells that aren't named, such as most elements' outer s, or in no orbital, as between the atoms. Most metals' empty p shells aren't projected on, so their neighbours' counts and shares take in part of that weight.", "The empty d shell of Ca is projected on for the shares, and not for the counts.", "The d shell of Ca is wide enough to take in part of the neighbours' states, so its weight at the Fermi level can be too high.", "These states are calculated without spin–orbit coupling, which would split In 5p."], "values": {"filled_shells": {"Zn 3d": {"electrons_per_atom": 10.0, "centre_eV": -7.78, "lower_mark_eV": -8.0, "upper_mark_eV": -7.6}, "In 5s": {"electrons_per_atom": 1.4, "centre_eV": -5.67, "lower_mark_eV": -8.6, "upper_mark_eV": -1.7}, "In 5p": {"electrons_per_atom": 2.7, "centre_eV": -2.87, "lower_mark_eV": -6.9, "upper_mark_eV": -0.7}}, "states_at_the_fermi_level_per_eV_per_atom": 0.32, "mean_states_per_eV_per_atom_in_ranges_from_the_fermi_level": {"−1.5 to 0 eV": 0.36, "−0.3 to 0 eV": 0.32, "0 to 0.3 eV": 0.33, "0 to 1.5 eV": 0.46}, "shares_at_the_fermi_level_percent": {"In 5p": 46, "Ca 3d": 29, "In 5s": 12, "Zn 3d": 1, "the rest": 12}, "states_at_the_fermi_level_per_eV_per_atom_of_its_element": {"Ca 3d": 0.37, "Zn 3d": 0.009, "In 5s": 0.076, "In 5p": 0.3}}, "structure": {"cell": {"a": 4.526, "b": 11.237, "c": 7.427}, "sites": [["Ca", "4c", 0, 0.0725, 0.25], ["Zn", "4c", 0, 0.7898, 0.25], ["In", "8f", 0, 0.3651, 0.0489]], "relaxed_in": "r²SCAN", "starting_structure": "a calculated one from the Alexandria database"}, "ground_state": {"method": "r²SCAN", "program": "our DFT code", "energy_above_hull_meV_per_atom": 75, "magnetic_order": "none"}, "notes_on_the_results": {"notes": ["Within 1.5 eV of the Fermi level the density of states, per eV and atom and averaged over about 0.1 eV, is highest (0.63) at +1.15 eV. Within 1.5 eV of the Fermi level it is lowest (0.26) at −0.70 eV."]}, "run_times": {"this_property": ["Our DFT code, r²SCAN single point with density of states, 2 runs (8 atoms, 405 k-points, 2,304-point k-mesh for the density of states): 24 to 29 s each on 16 vCPUs (AMD EPYC).", "Of these, the runs added for the analysis of the shells (methods run: r²SCAN) used 7.7 vCPU-minutes.", "Of these, the runs added for the analysis of the Fermi level (methods run: r²SCAN) used 6.4 vCPU-minutes.", "A calculation may also rest on runs that weren't added for it."]}}